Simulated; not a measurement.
{"formula": "CeFe4P12", "space_group": "Im-3", "property": "relaxed structure and ground state", "method": {"name": "RPBE", "program": "dft", "in_general": "The crystal is relaxed with density functional theory in a plane-wave PAW code, using RPBE, a GGA functional, with spin. DFT starts from a learned potential's guess (PET-MAD or PET-OMat) where that lies near the starting structure, and from the starting structure too where the guess goes far. A few collinear magnetic orders are tried wherever a moment survives, and the relaxation keeps the starting symmetry unless such an order lowers it. All this is at 0 K, for perfectly ordered crystals, without zero-point energy, spin–orbit coupling, a Hubbard U or long-range dispersion forces."}, "notes": ["Ce's 4f electrons are in the valence. Functionals often place such levels poorly, and we haven't tested RPBE on them."], "structure": {"cell": {"a": 7.833}, "sites": [["Ce", "2a", 0, 0, 0], ["Fe", "8c", 0.25, 0.25, 0.25], ["P", "24g", 0, 0.1512, 0.3511]], "relaxed_in": "RPBE", "starting_structure": "a calculated one from the Materials Project", "before_relaxation": {"space_group": "Im-3", "cell": {"a": 7.751}, "sites": [["Ce", "2a", 0, 0, 0], ["Fe", "8c", 0.25, 0.25, 0.25], ["P", "24g", 0, 0.1509, 0.3515]]}}, "values": {"volume_Å3_per_atom": 14.13, "density_g_per_cm3": 5.08, "formation_energy_eV_per_atom": -0.593, "band_gap_eV": 0.43, "least_direct_gap_eV": 0.48, "magnetic_order": "none"}, "notes_on_the_results": {"notes": ["Relaxed CeFe₄P₁₂: space group Im-3, 17 atoms in the primitive cell, 14.13 Å³ per atom, 5.08 g/cm³", "Neighbours: Ce has 12 P at 2.99 Å and 8 Fe at 3.39 Å [distorted CeP₁₂ icosahedron]. Fe has 6 P at 2.25 Å and 2 Ce at 3.39 Å [FeP₆ octahedron, angles 83 to 97°]. P has 2 Fe at 2.25 Å, 2 P at 2.33 and 2.37 Å and 1 Ce at 2.99 Å. The shortest Fe–Fe distance is 3.92 Å.", "Formation energy: −0.593 eV per atom, from fcc Ce (space group Fm-3m), ferromagnetic bcc Fe (space group Im-3m) and black P (space group Cmce; measured enthalpies usually start from red P or else from white P, which lies higher).", "Magnetism: no moments. No lower state came from starting with parallel or opposed spins.", "Band gap (RPBE): 0.43 eV, indirect, from Γ to N. The least direct gap is 0.48 eV, at Γ."]}, "run_times": {"this_calculation": ["RPBE single point, 6 runs: from 4 s (17 atoms, 4×4×4 k-mesh, light settings) to 3.2 min (17 atoms, 5×5×5 k-mesh, spin-polarised, light settings) on 4 vCPUs (Intel Xeon), summing to 6.8 min.", "RPBE single point, 2 runs (spin-polarised, light settings): 16 s (17 atoms, 5×5×5 k-mesh) and 17 s (34 atoms, 54 k-points) on 16 vCPUs (AMD EPYC).", "RPBE relaxation (17 atoms, 5×5×5 k-mesh, 5 steps): 43 s on 4 vCPUs (Intel Xeon).", "RPBE single point with band energies, 2 runs (17 atoms, 5×5×5 k-mesh): 8 s (bands at 9 k-points) and 14 s (bands at 35 k-points) on 4 vCPUs (Intel Xeon).", "Together these used 40 vCPU-minutes."]}}